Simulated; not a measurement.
{"formula": "NaInGe", "space_group": "F-43m", "property": "Bader charges", "method": {"name": "r²SCAN, with Bader's analysis of the density", "program": "our DFT code", "known_error": "In our tests on over 100 crystals, our DFT code's and VASP's mean charges of an element differed by 0.01 e in the median, and by about 0.3 e at most, in perchlorates, where our DFT code's match a calculation with all the electrons."}, "notes": ["A Bader charge is not an oxidation state: in a salt it's usually smaller, and in an alloy it also counts how the atoms share the space.", "Our own script averages the atoms' charges, and gives any maximum of the density on a bond between two like atoms of a non-metal or metalloid to those atoms.", "Electrons between the atoms, as in an electride, count as an atom's unless the density has a maximum there."], "caution": "The crystal's structure or ground state is in some doubt; see the notes after the results.", "values": {"mean_charges_e": {"Na": 0.81, "In": 0.2, "Ge": -1.01}, "mean_basin_volumes_Å3": {"Na": 9.0, "In": 30.4, "Ge": 32.6}}, "structure": {"cell": {"a": 6.602}, "sites": [["Na", "4a", 0, 0, 0], ["In", "4b", 0.5, 0.5, 0.5], ["Ge", "4c", 0.25, 0.25, 0.25]], "relaxed_in": "r²SCAN", "starting_structure": "a calculated one from the Open Quantum Materials Database"}, "ground_state": {"method": "r²SCAN", "program": "our DFT code", "energy_above_hull_meV_per_atom": 14, "magnetic_order": "none"}, "notes_on_the_results": {"notes": ["The remaining notes are on the crystal's structure and ground state.", "The crystal lies 14 meV per atom above another structure of this formula, one from Alexandria in space group P6_3mc.", "The ground state's bands, in r²SCAN, touch or overlap only slightly, and that functional can close a real gap."]}, "run_times": {"this_property": ["Our DFT code, r²SCAN single point with Bader charges (3 atoms, 14×14×14 k-mesh): 12 s on 4 vCPUs (AMD EPYC)."]}}